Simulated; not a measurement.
{"formula": "LuAu2", "space_group": "I4/mmm", "property": "relaxed structure and ground state", "method": {"name": "MS2", "program": "VASP 6.6.1", "in_general": "The crystal is relaxed with density functional theory in VASP, a plane-wave PAW code, using MS2, a meta-GGA functional, with spin. DFT starts from a learned potential's guess (PET-MAD or PET-OMat) where that lies near the starting structure, and from the starting structure too where the guess goes far. A few collinear magnetic orders are tried wherever a moment survives, and the relaxation keeps the starting symmetry unless such an order lowers it. All this is at 0 K, for perfectly ordered crystals, without zero-point energy, spin–orbit coupling, a Hubbard U or long-range dispersion forces. VASP gives the energies, forces and stresses, and our own optimiser moves the atoms and the cell, with the stress corrected for the finite cutoff. In our tests, runs on one structure settled in states up to 0.17 eV per atom apart, and volumes were up to 8% too small."}, "values": {"volume_Å3_per_atom": 19.31, "density_g_per_cm3": 16.31, "formation_energy_eV_per_atom": -0.848, "band_gap_eV": 0.0, "magnetic_order": "none"}, "structure": {"cell": {"a": 3.616, "c": 8.863}, "sites": [["Lu", "2a", 0, 0, 0], ["Au", "4e", 0, 0, 0.3344]], "relaxed_in": "MS2", "starting_structure": "a calculated one from the Materials Project", "before_relaxation": {"space_group": "I4/mmm", "cell": {"a": 3.645, "c": 8.897}, "sites": [["Lu", "2a", 0, 0, 0], ["Au", "4e", 0, 0, 0.3361]]}}, "notes_on_the_results": {"notes": ["Relaxed LuAu₂: space group I4/mmm, 3 atoms in the primitive cell, 19.31 Å³ per atom, 16.31 g/cm³", "Neighbours: Lu has 10 Au (8 at 2.95 and 2 at 2.96 Å) and 4 Lu at 3.62 Å. Au has 5 Au (1 at 2.94 and 4 at 2.96 Å) and 5 Lu (4 at 2.95 and 1 at 2.96 Å).", "Formation energy: −0.848 eV per atom, from hcp Lu (space group P6_3/mmc) and fcc Au (space group Fm-3m).", "Magnetism: no moments. No lower state came from starting with parallel spins.", "Band gap (MS2): none, so it is a metal. The density of states at the Fermi level, averaged over about 0.1 eV, is 0.32 per eV per atom."]}, "run_times": {"this_calculation": ["VASP, MS2 single point, 3 runs (3 atoms, light settings): from 91 s (75 k-points, spin-polarised) to 3.1 min (400 k-points, spin-polarised) on 4 vCPUs (AMD EPYC), summing to 6.2 min.", "The learned potential PET-OMat, finite-difference Hessian to precondition DFT's relaxation, 2 runs (3 atoms): 10 s each on 4 vCPUs.", "VASP, MS2 relaxation, 2 runs (3 atoms, 3 steps): 4.2 min (400 k-points) and 6.9 min (1,944 k-points) on 16 vCPUs (AMD EPYC).", "VASP, MS2 single point with band energies (3 atoms, 864 k-points, bands at 184 k-points): 2.5 min on 16 vCPUs (AMD EPYC).", "Together these used 4.1 vCPU-hours."]}}